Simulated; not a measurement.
{"formula": "NaInTe2", "space_group": "I4/mcm", "property": "lattice thermal conductivity", "of": {"temperature_K": 300}, "method": {"name": "the phonons' Boltzmann equation by relaxation times, with three-phonon and isotope scattering, and wave-like tunnelling between branches, on forces from r²SCAN+rVV10", "program": "The DFT code and phono3py 4.13, with our own scripts for the force constants", "known_error": "In our tests near 300 K, some in PBEsol, crystals that were too anharmonic for this method or had imaginary modes came out at 0.3 to 4 times the measured value."}, "notes": ["Wavevectors q are in the reciprocal axes of the conventional cell.", "The values leave out spin–orbit coupling.", "The remaining notes are on the crystal's structure and ground state.", "Without spin–orbit coupling, a narrow gap in r²SCAN+rVV10 of a compound of Sb, Te, Hg or Tl can be too wide as well as too narrow."], "caution": "Some of these results are doubtful; see the notes after them.", "structure": {"cell": {"a": 8.279, "c": 7.198}, "sites": [["Na", "4a", 0, 0, 0.25], ["In", "4b", 0, 0.5, 0.25], ["Te", "8h", 0.1855, 0.6855, 0]], "relaxed_in": "r²SCAN+rVV10", "starting_structure": "a measured one from the Crystallography Open Database"}, "values": {"conductivity_W_per_m_K": null}, "ground_state": {"method": "r²SCAN+rVV10", "program": "dft", "energy_above_hull_meV_per_atom": 0, "magnetic_order": "none"}, "notes_on_the_results": {"notes": ["The conductivity isn't settled, since the fitted force constants give imaginary phonons, among them a long sound wave of 2i cm⁻¹ at q = (1/12, 1/12, 0) (in the Brillouin zone of I4/mcm), moving the atoms mostly perpendicular to c, with 65% of its kinetic energy on Te and 29% on In, which may be the fit's error or a real instability.", "With the imaginary modes simply left out, phono3py gives 0.98 W/(m K) at 300 K, as a mean over directions, with principal values from 0.48 to 2.0. That is by relaxation times and tunnelling, and without four-phonon scattering. It may be far off, and counts as no value. In our test in DFT, five real crystals with modes of up to 110i cm⁻¹ came out at 0.3 to 1.9 times their measured conductivities.", "A separate calculation of its harmonic spectrum, by frozen waves, found no imaginary mode at its own wavevectors.", "The remaining notes are on the crystal's structure and ground state.", "Only estimates put some other structures of this formula higher, so one may still be lower. They rest partly on a stored DFT result in the DFT code's r²SCAN, shifted by a fit to the scale of the DFT code's r²SCAN+rVV10, and partly on a structure that a learned potential relaxed, and DFT didn't."]}, "run_times": {"this_property": ["Drawing of randomly displaced supercells: 1 s on 4 vCPUs (AMD EPYC).", "r²SCAN+rVV10 single point, 51 runs: from 10 s (32 atoms, 6 k-points) to 1.8 min (40 atoms, 6 k-points) on 4 vCPUs, summing to 25 min.", "r²SCAN+rVV10 single point, 40 runs: from 6 s (32 atoms, 6 k-points) to 20 s (24 atoms, 36 k-points) on 16 vCPUs, summing to 7.1 min.", "r²SCAN+rVV10 single point, 3 runs (40 atoms): from 3 s (2×2×2 k-mesh) to 3 s (16 k-points) on one H100 GPU, summing to 9 s.", "r²SCAN DFPT permittivity and Born charges with their ground state (8 atoms, 5×5×5 k-mesh, further k-points of its own for the field's response): 35 s on 16 vCPUs (AMD EPYC).", "phono3py, harmonic phonons, after a fit of force constants to given forces (8 atoms, 1,458 q-points): 18 s on 16 vCPUs (AMD EPYC).", "phono3py, phonon Boltzmann transport by relaxation times with three-phonon scattering, after a fit of force constants to given forces (8 atoms, 1,458 q-points): 2.4 min on 16 vCPUs (AMD EPYC).", "Together these used 4.5 vCPU-hours and 9 s of an H100."]}}